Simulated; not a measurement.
{"material": "amorphous Sc₀.₈Sm₀.₂O₀.₉₁N₀.₃₉ on 4H-SiC", "family": "amorphous insulators on GaN and silicon carbide", "design": {"channel": "4H-SiC", "host": "Sc", "guest": "Sm", "share": 0.2, "nitrogen": 0.3}, "what": "band alignment of amorphous Sc₀.₈Sm₀.₂O₀.₉₁N₀.₃₉ on 4H-SiC(0001)", "method": "The line-up is the mean of 10 stacks in r²SCAN, and the insulator's edges are the median of 6 vibrating cells in dielectric-dependent PBE0. All were quenched with the learned potential PET-MAD. The channel's edges are HSE06's, with spin–orbit coupling. The code is our DFT code, but for the channel's lattice and spin–orbit shift and the permittivity, which are VASP's. The interfaces are abrupt, with no interlayer. A stack has a gap if r²SCAN gives it over 0.3 eV at its one k-point. The others are averaged in, and the barriers are unsound if they are the majority. The optical permittivity is from r²SCAN in VASP.", "check_against_measurements": {"summary": "Barriers for holes were compared with 18 photoemission values from three groups, mostly of simple oxides on GaN. A change of insulator within one group's values was 0.63 eV off, against 1.03 eV for predicting no change, but among the metal oxides alone it was hardly better than predicting no change. Barriers for electrons failed the same check (1.6 eV off, no better than no change), and oxynitrides, the interface's own dipole and the other properties are unchecked.", "properties": {"barrier for holes": {"bar": "missed, with an error in a change of 0.63 eV, where 0.5 was allowed and predicting no change gives 1.03", "least_change_taken_as_resolved": "0.65 eV"}}, "failed": {"barrier for electrons": "an error in a change of 1.63 eV, against a bar of 0.50 and 1.60 for predicting no change"}}, "known_limit": "Against 12 measured cases on GaN and SiC, ten of this method's conduction edges were within about 0.8 eV, as often high as low. MgO's was about 3 eV too low, and that of an oxide of Al and Ti 1.5 eV too high. So a change in the barrier for electrons between insulators was no better than predicting none. Where our DFT code holds a lanthanide's 4f shell in the core, it uses pslibrary's PAW files with an added f projector. That projector was set by agreement with VASP, so a repeat in VASP isn't wholly independent.", "caveats": ["The learned potential treated Sm as Y. DFT has Sm with its 4f shell in the core, so the edges leave out any 4f levels.", "By our own rule, a cell is partly crystallised if its cations' strongest Bragg peak is over half a perfect crystal's. Glassy ones have 0.15 to 0.4 of it, and some lie between.", "The hybrid's gaps of these glasses can miss those of real films by about 2 eV either way. Silica's is 9.9 eV against a measured 8.9 (Afanas'ev and Stesmans, 2000), and MgO's barriers on GaN are 2.3 eV for holes and 0.1 for electrons, against a measured 1.2 and 2.8 (Supardan and colleagues, 2019)."], "percent_of_stacks_with_a_gap": 100.0, "channel_gap_ev": 3.137, "values": {"electron_barrier_ev": 0.104, "hole_barrier_ev": 0.572, "insulator_gap_ev": 3.813}, "standard_errors_of_sampling": {"electron_barrier_ev": 0.111, "hole_barrier_ev": 0.098, "insulator_gap_ev": 0.061}, "partly_crystallised_but_counted_with_the_rest": {"stacks": "0 of 10", "cells_of_the_glass": "1 of 6"}, "definitions": "The barrier for holes is the channel's valence edge less the insulator's, and that for electrons is the insulator's conduction edge less the channel's. By our own rule, the glass's valence edge passes over one filled level for every 20 anions, which in oxides usually puts it 0.2 to 0.7 eV under the highest, and with nitrogen can put it further. Its conduction edge passes over up to as many empty levels that are spread over fewer than ten atoms.", "run_times": ["r²SCAN and HSE06 on the channel's crystal in our DFT code (8 atoms): 8 s on 16 vCPUs (Intel Xeon).", "melt, quench and vibrations of the glass with PET-MAD, 6 runs (106 atoms): 2,243 to 2,583 s each on 4 vCPUs (AMD EPYC).", "r²SCAN relaxation of the glass in our DFT code, 6 runs (106 atoms): 162 to 880 s each on 16 vCPUs (AMD EPYC, Intel Xeon).", "levels of the glass in our DFT code, once with HSE06 and twice with dielectric-dependent PBE0, 6 runs (106 atoms): 302 to 674 s each on 16 vCPUs (AMD EPYC, Intel Xeon).", "melt and quench of the insulator on the channel with PET-MAD, 10 runs (282 atoms): 1,189 to 2,084 s each on 16 vCPUs (AMD EPYC).", "r²SCAN relaxation of the stack in our DFT code, 10 runs (378 atoms): 289 to 754 s each on 16 vCPUs (AMD EPYC, Intel Xeon)."]}